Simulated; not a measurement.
{"formula": "Pu5Ga3", "space_group": "I4/mcm", "property": "orbital make-up of the electronic states", "method": {"name": "r²SCAN, with Löwdin's projections of the states", "program": "our DFT code", "known_error": "In our tests on 61 crystals, our DFT code and VASP agreed within 0.05 eV on a centre and 1 point on a share nine times in ten, but another choice of orbitals often changes a share by 10 to 60% of itself, and typically moves a centre by 0.1 eV, or by 0.3 for an early metal's d and 0.7 for a metal's p."}, "notes": ["Our DFT code projects the states on free atoms' orbitals, made orthogonal by Löwdin's method, and our own script averages over energy, so counts and shares are approximate.", "A shell's centre is the mean energy of the middle 80% of its filled states, over all its element's atoms, and its marks are the means around their 10% and 90% points. Its count includes its share of the bonds, so a formally empty shell has one too.", "Energies are from the Fermi level, and states are counted down to −12 eV, or −17 for Pu 6d, Ga 4s and Ga 4p. A shell may have gaps between its marks, so its centre is a mean and needn't be a level. Weight in a distant band can pull a mark far out, and the centre too.", "In reality the 5f states of Pu are much changed by spin–orbit coupling and by correlation, which are left out, so their figures are only a rough guide.", "Densities of states are of both spins, and are converged to about 5%, except beside narrow peaks and in dips. Those at the Fermi level are averaged over about 0.1 eV, so beside a steep edge they take in its tail.", "The rest of the states lies in shells that aren't named, such as most elements' outer s, or in no orbital, as between the atoms. Most metals' empty p shells aren't projected on, so their neighbours' counts and shares take in part of that weight.", "The d shell of Pu is wide enough to take in part of the neighbours' states, so its weight in the filled states and at the Fermi level can be too high.", "The remaining notes are on the crystal's structure and ground state.", "A partly filled 5f shell has several states in r²SCAN, and a calculation can end in one that is up to 0.1 eV per atom above the lowest, with another gap and another ranking of the magnetic orders. In our tests, r²SCAN's volumes for metals with moments on plutonium ran from 6% too small to 10% too large.", "The ground state's moments on plutonium are the spins alone, without the orbital moments that spin–orbit coupling brings. The real moments on plutonium, and their order, may be quite different, and in many such metals they vanish.", "DFT can miss strong correlation in the 5f bands of plutonium, so the real states at the Fermi level may be quite different.", "r²SCAN can give a metal moments that are too large, or that the real one lacks, and can choose the wrong order."], "structure": {"cell": {"a": 11.866, "c": 5.426}, "sites": [["Pu", "4b", 0, 0.5, 0.25], ["Pu", "16k", 0.0794, 0.2265, 0], ["Ga", "4a", 0, 0, 0.25], ["Ga", "8h", 0.1629, 0.6629, 0]], "relaxed_in": "r²SCAN", "starting_structure": "a calculated one from the Open Quantum Materials Database"}, "values": {"filled_shells": {"Pu 6d": {"electrons_per_atom": 2.2, "centre_eV": -2.07, "lower_mark_eV": -6.0, "upper_mark_eV": -0.4}, "Pu 5f": {"electrons_per_atom": 5.4, "centre_eV": -1.04, "lower_mark_eV": -1.8, "upper_mark_eV": -0.3}, "Ga 4s": {"electrons_per_atom": 0.9, "centre_eV": -6.08, "lower_mark_eV": -7.4, "upper_mark_eV": -3.4}, "Ga 4p": {"electrons_per_atom": 1.8, "centre_eV": -1.58, "lower_mark_eV": -3.9, "upper_mark_eV": -0.4}}, "states_at_the_fermi_level_per_eV_per_atom": 1.11, "mean_states_per_eV_per_atom_in_ranges_from_the_fermi_level": {"−1.5 to 0 eV": 2.46, "−0.3 to 0 eV": 1.35, "0 to 0.3 eV": 2.06, "0 to 1.5 eV": 1.37}, "shares_at_the_fermi_level_percent": {"Pu 5f": 65, "Pu 6d": 19, "Ga 4p": 12, "Ga 4s": 1, "the rest": 3}, "states_at_the_fermi_level_per_eV_per_atom_of_its_element": {"Pu 6d": 0.33, "Pu 5f": 1.16, "Ga 4s": 0.025, "Ga 4p": 0.34}}, "ground_state": {"method": "r²SCAN", "program": "our DFT code", "energy_above_hull_meV_per_atom": 77, "magnetic_order": "ferromagnetic"}, "notes_on_the_results": {"notes": ["Within 1.5 eV of the Fermi level the density of states, per eV and atom and averaged over about 0.1 eV, is highest (3.23) at −0.80 eV. It stays above half of that from −1.83 to −0.33 eV, which reaches beyond those 1.5 eV. Within 1.5 eV of the Fermi level it is lowest (0.95) at +0.80 eV.", "The remaining notes are on the crystal's structure and ground state.", "The search of magnetic orders also led to another form, with space group I4/mcm and 24.33 Å³ per atom, which is 4 meV per atom lower."]}, "run_times": {"this_property": ["Our DFT code, r²SCAN single point with density of states (16 atoms, 7×7×7 k-mesh, 13×13×13 k-mesh for the density of states, spin-polarised): 4.2 min on 16 vCPUs (AMD EPYC)."]}}